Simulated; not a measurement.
{"formula": "ScCu2In", "space_group": "Fm-3m", "property": "a calculation that gave no result", "of": {"calculation": "a search for hops in a learned potential", "settings": {"ion": "Cu", "by": "vacancy"}}, "method": {"name": "a search for hops in a learned potential, for the crystal as relaxed in r²SCAN", "program": "UPET 0.3.1, and the DFT code"}, "structure": {"cell": {"a": 6.362}, "sites": [["Sc", "4a", 0, 0, 0], ["Cu", "8c", 0.25, 0.25, 0.25], ["In", "4b", 0.5, 0.5, 0.5]], "relaxed_in": "r²SCAN", "starting_structure": "a measured one from the Crystallography Open Database"}, "ground_state": {"method": "r²SCAN", "program": "dft", "energy_above_hull_meV_per_atom": 9, "magnetic_order": "none"}, "notes_on_the_results": {"notes": ["No barrier is given for Cu by vacancies, since the lowest path that was found between Cu's own sites needs a hop of 3.18 Å, while In's lie 2.75 Å from them, so that a cycle of jumps through those, which isn't tried, may be lower. So DFT had no sound path to calculate. The search ran in the learned potential PET-MAD, in a supercell of 64 atoms that repeats every 11.0 Å, with the crystal's lattice held. The vacancy and its saddles were then relaxed again in a cell of 256 atoms (18.0 Å), whose energies are given. Energies are counted from the vacancy's lowest form. The lowest hop is one of 3.18 Å along ⟨100⟩, with its saddle at 1.88 eV. Of 2 candidate hops, 1 was followed to a saddle. As the potential relaxes them, without DFT, the hops that it followed to a saddle cross the crystal in all three directions at 1.88 eV, which fails a check and may be far off. That figure doesn't count as a value. Every barrier, place, length and energy here, but the perfect crystal's, comes from structures that the learned potential relaxed and DFT didn't. Within one search, any second potential only recalculates the energies, with no atom moved, and its figures aren't given here."]}, "run_times": {"this_calculation": ["The learned potential PET-MAD, relaxations and nudged elastic bands for a vacancy's hops, then single points of the smaller cell in PET-OMat (63 atoms, at least 1 path, minima and saddles relaxed again with 255 atoms): 88 s on 16 vCPUs (AMD EPYC)."]}}